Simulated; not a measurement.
{"material": "amorphous Ti₂Y₂O₇ on monolayer MoS₂", "family": "amorphous insulators on monolayer channels", "design": {"channel": "MoS2", "host": "Y", "guest": "Ti", "share": 0.5, "nitrogen": 0}, "what": "one cell of amorphous Ti₂Y₂O₇", "formula": "Ti18Y18O63", "method": "Quenched from the melt with the learned potential PET-MAD, which also gave the vibrations, and relaxed with its cell in r²SCAN (our DFT code). The gap with vibrations is from one snapshot, so its difference from the gap at rest is noisy. A gap is at Γ. It passes over one filled level for every 20 anions, and up to as many empty ones that are spread over fewer than ten atoms. The optical permittivity is from r²SCAN in VASP.", "check_against_measurements": {"summary": "This method failed its check, against 20 barriers for holes by photoemission on MoS₂ and WS₂ of one or more layers. A change of insulator was 1.31 eV off (root mean square), where 0.5 was allowed and predicting no change gives 1.28. The values were 1.0 eV off, and the worst, one each of TiO₂ and ZnO, 2.5 eV. Three changes of channel on silica were 0.95 eV off, against 0.57. Six conduction edges by internal photoemission were from 0.4 eV too low to 1.4 eV too high. These figures are from before hydrogen was tethered to the anions in the melt. The channel's gap, which the barrier for electrons subtracts, is unchecked, as are the density, the permittivity and the bonds.", "properties": {}}, "caveats": ["By our own rule, a cell is partly crystallised if its cations' strongest Bragg peak is over half a perfect crystal's. Glassy ones have 0.15 to 0.4 of it, and some lie between.", "The hybrid's gaps of these glasses can miss those of real films by about 2 eV either way. Silica's is 9.9 eV against a measured 8.9 (Afanas'ev and Stesmans, 2000)."], "quench_ps": 13.8, "partly_crystallised": false, "density_g_cm3": 4.237, "optical_permittivity_zz": 4.013, "gap_ev": {"r2scan": 3.655, "hse06": 4.876, "dielectric_dependent_pbe0": 5.637, "dielectric_dependent_pbe0_with_vibrations": 5.28}, "cations": {"Ti": {"anions_around": 5.333, "median_bond_angstrom": 1.916}, "Y": {"anions_around": 6.833, "median_bond_angstrom": 2.313}}, "largest_force_left_ev_angstrom": 0.031, "structure_from_learned_potential": {"lattice_angstrom": [[11.079, 0.0, 0.0], [0.0, 11.079, 0.0], [0.0, 0.0, 11.079]], "sites_fractional": [["O", 0.4198, 0.0999, 0.9801], ["Y", 0.8562, 0.5941, 0.743], ["O", 0.592, 0.0131, 0.2779], ["O", 0.1556, 0.1056, 0.0656], ["Y", 0.0861, 0.7234, 0.2662], ["Y", 0.1223, 0.9594, 0.7737], ["O", 0.3763, 0.2588, 0.5079], ["Y", 0.8681, 0.0636, 0.0035], ["O", 0.2788, 0.5664, 0.6026], ["O", 0.6552, 0.5204, 0.3384], ["Ti", 0.9378, 0.6996, 0.4999], ["O", 0.9371, 0.383, 0.3941], ["O", 0.7676, 0.7742, 0.8347], ["O", 0.1656, 0.0162, 0.5867], ["O", 0.015, 0.3062, 0.6273], ["Ti", 0.0593, 0.5243, 0.0245], ["Ti", 0.1604, 0.9312, 0.0819], ["Ti", 0.2481, 0.5689, 0.4261], ["O", 0.4242, 0.0438, 0.711], ["Ti", 0.4064, 0.4122, 0.5713], ["O", 0.5782, 0.0712, 0.51], ["O", 0.0681, 0.3618, 0.0882], ["Y", 0.7318, 0.8495, 0.2671], ["Ti", 0.2328, 0.877, 0.5149], ["O", 0.769, 0.3975, 0.7145], ["O", 0.0903, 0.8628, 0.425], ["O", 0.3667, 0.0488, 0.2084], ["O", 0.6618, 0.575, 0.8391], ["O", 0.2658, 0.619, 0.8268], ["Y", 0.4164, 0.8617, 0.2844], ["Y", 0.8614, 0.2157, 0.7198], ["O", 0.2376, 0.8084, 0.6666], ["Ti", 0.1912, 0.4984, 0.7447], ["O", 0.0764, 0.6171, 0.4483], ["O", 0.962, 0.2091, 0.9026], ["O", 0.688, 0.6582, 0.6257], ["O", 0.2124, 0.5792, 0.0439], ["O", 0.9854, 0.6177, 0.1379], ["O", 0.4858, 0.2784, 0.1362], ["Y", 0.3296, 0.4417, 0.1343], ["Y", 0.453, 0.1787, 0.3421], ["Ti", 0.317, 0.1647, 0.0998], ["Ti", 0.6212, 0.7433, 0.7481], ["O", 0.4074, 0.499, 0.4259], ["O", 0.1109, 0.4122, 0.8685], ["O", 0.0958, 0.167, 0.4053], ["Y", 0.357, 0.7258, 0.0018], ["O", 0.4777, 0.78, 0.6061], ["Ti", 0.5032, 0.96, 0.605], ["Y", 0.5578, 0.6318, 0.4802], ["O", 0.6552, 0.9033, 0.6864], ["O", 0.9488, 0.9159, 0.8826], ["O", 0.5533, 0.3331, 0.8672], ["O", 0.7016, 0.1747, 0.0427], ["O", 0.574, 0.7624, 0.3443], ["O", 0.2883, 0.2978, 0.9861], ["O", 0.2906, 0.7307, 0.4052], ["Y", 0.1905, 0.2167, 0.5781], ["Ti", 0.7052, 0.108, 0.4104], ["O", 0.2985, 0.3603, 0.7056], ["O", 0.2047, 0.5223, 0.2737], ["O", 0.8838, 0.7524, 0.3591], ["Ti", 0.1145, 0.2627, 0.9361], ["O", 0.7692, 0.0624, 0.8278], ["O", 0.4809, 0.8415, 0.0973], ["O", 0.2864, 0.2717, 0.2374], ["O", 0.2423, 0.8209, 0.1743], ["Ti", 0.6118, 0.45, 0.7546], ["Y", 0.7441, 0.3833, 0.457], ["O", 0.9151, 0.7846, 0.6382], ["O", 0.9381, 0.025, 0.6684], ["O", 0.8257, 0.0064, 0.3542], ["O", 0.688, 0.4366, 0.0914], ["O", 0.7554, 0.9228, 0.0791], ["Y", 0.8735, 0.7526, 0.0148], ["O", 0.8679, 0.5496, 0.5363], ["Ti", 0.8261, 0.9259, 0.7552], ["O", 0.4706, 0.579, 0.1232], ["Y", 0.3848, 0.2057, 0.822], ["O", 0.6464, 0.2468, 0.3461], ["O", 0.5733, 0.3902, 0.5793], ["O", 0.7295, 0.6862, 0.1392], ["O", 0.0499, 0.542, 0.6768], ["O", 0.1702, 0.4015, 0.4739], ["Y", 0.9835, 0.0274, 0.4707], ["Ti", 0.3641, 0.689, 0.7058], ["Y", 0.5693, 0.0102, 0.0779], ["Ti", 0.0153, 0.443, 0.5294], ["O", 0.3737, 0.9559, 0.4669], ["Ti", 0.6107, 0.3073, 0.0338], ["O", 0.4674, 0.7458, 0.8329], ["O", 0.8026, 0.1875, 0.5216], ["O", 0.1843, 0.1554, 0.8076], ["O", 0.4764, 0.5484, 0.6871], ["O", 0.2112, 0.8762, 0.9396], ["Ti", 0.6309, 0.566, 0.1795], ["O", 0.0121, 0.8788, 0.1236], ["Y", 0.098, 0.3239, 0.2907], ["O", 0.959, 0.6026, 0.9111]]}, "structure_after_r2scan": {"lattice_angstrom": [[11.098, 0.106, -0.111], [0.106, 10.935, -0.106], [-0.111, -0.106, 11.209]], "sites_fractional": [["O", 0.4185, 0.0959, 0.9802], ["Y", 0.8555, 0.5925, 0.7407], ["O", 0.5929, 0.0155, 0.2794], ["O", 0.1575, 0.1094, 0.0669], ["Y", 0.0858, 0.7289, 0.2688], ["Y", 0.1189, 0.9582, 0.7734], ["O", 0.3821, 0.2604, 0.5041], ["Y", 0.8644, 0.0617, 0.9989], ["O", 0.2778, 0.5647, 0.6039], ["O", 0.6543, 0.5215, 0.3393], ["Ti", 0.9323, 0.6937, 0.4992], ["O", 0.9376, 0.3775, 0.3921], ["O", 0.767, 0.7731, 0.8322], ["O", 0.1617, 0.0194, 0.5911], ["O", 0.0185, 0.2941, 0.62], ["Ti", 0.061, 0.5271, 0.0229], ["Ti", 0.1584, 0.9326, 0.0826], ["Ti", 0.2456, 0.5698, 0.4286], ["O", 0.422, 0.0535, 0.7035], ["Ti", 0.409, 0.4137, 0.5733], ["O", 0.5827, 0.066, 0.5106], ["O", 0.0703, 0.3658, 0.0867], ["Y", 0.7302, 0.8475, 0.2678], ["Ti", 0.2321, 0.8808, 0.5145], ["O", 0.7715, 0.3962, 0.7162], ["O", 0.0958, 0.8765, 0.4172], ["O", 0.3702, 0.0507, 0.2072], ["O", 0.6629, 0.5767, 0.84], ["O", 0.2655, 0.62, 0.8265], ["Y", 0.4141, 0.8652, 0.2858], ["Y", 0.864, 0.2125, 0.7201], ["O", 0.2339, 0.8096, 0.6658], ["Ti", 0.192, 0.4953, 0.7457], ["O", 0.0766, 0.6245, 0.452], ["O", 0.9622, 0.2064, 0.9032], ["O", 0.682, 0.652, 0.6267], ["O", 0.2147, 0.5817, 0.0436], ["O", 0.9872, 0.6247, 0.1342], ["O", 0.488, 0.2787, 0.1359], ["Y", 0.3289, 0.4452, 0.1377], ["Y", 0.4557, 0.1869, 0.3364], ["Ti", 0.3177, 0.1657, 0.0984], ["Ti", 0.6167, 0.7406, 0.749], ["O", 0.4056, 0.4979, 0.4281], ["O", 0.1146, 0.4106, 0.8671], ["O", 0.1047, 0.1655, 0.3983], ["Y", 0.3573, 0.7264, 0.0025], ["O", 0.4722, 0.7791, 0.6094], ["Ti", 0.5028, 0.9613, 0.6037], ["Y", 0.5529, 0.6341, 0.4782], ["O", 0.6504, 0.9012, 0.6883], ["O", 0.9461, 0.9124, 0.8792], ["O", 0.5534, 0.3347, 0.869], ["O", 0.6981, 0.1711, 0.0397], ["O", 0.5747, 0.7698, 0.3523], ["O", 0.2896, 0.3001, 0.9896], ["O", 0.2912, 0.7311, 0.4069], ["Y", 0.2029, 0.2129, 0.5695], ["Ti", 0.7041, 0.1052, 0.4105], ["O", 0.3001, 0.3566, 0.7032], ["O", 0.2004, 0.525, 0.2757], ["O", 0.8857, 0.7518, 0.3582], ["Ti", 0.1146, 0.2603, 0.9359], ["O", 0.7695, 0.0644, 0.8223], ["O", 0.4817, 0.8393, 0.1029], ["O", 0.2892, 0.2758, 0.2368], ["O", 0.2414, 0.8216, 0.1748], ["Ti", 0.6133, 0.4488, 0.7561], ["Y", 0.7451, 0.3829, 0.4587], ["O", 0.9087, 0.7795, 0.6374], ["O", 0.9375, 0.0201, 0.6682], ["O", 0.8269, 0.0048, 0.3553], ["O", 0.6948, 0.4312, 0.0939], ["O", 0.7548, 0.922, 0.0799], ["Y", 0.8692, 0.7518, 0.0145], ["O", 0.8669, 0.5438, 0.5356], ["Ti", 0.8255, 0.9219, 0.7517], ["O", 0.4738, 0.5761, 0.1242], ["Y", 0.385, 0.2077, 0.8278], ["O", 0.647, 0.2479, 0.3477], ["O", 0.5765, 0.3938, 0.5798], ["O", 0.7294, 0.6832, 0.1409], ["O", 0.0493, 0.536, 0.6752], ["O", 0.1695, 0.401, 0.4719], ["Y", 0.9832, 0.0397, 0.4718], ["Ti", 0.3604, 0.6907, 0.7083], ["Y", 0.568, 0.0094, 0.0817], ["Ti", 0.0162, 0.4331, 0.5294], ["O", 0.3709, 0.9588, 0.4689], ["Ti", 0.6092, 0.3072, 0.0334], ["O", 0.4648, 0.7489, 0.8347], ["O", 0.8052, 0.1866, 0.5213], ["O", 0.1863, 0.1534, 0.8152], ["O", 0.4745, 0.5469, 0.6943], ["O", 0.2086, 0.8764, 0.9413], ["Ti", 0.634, 0.5619, 0.1806], ["O", 0.0096, 0.8859, 0.1184], ["Y", 0.0987, 0.3247, 0.287], ["O", 0.9583, 0.6007, 0.9093]]}, "run_times": ["r²SCAN and HSE06 on the channel in our DFT code, 2 runs (3 to 12 atoms): 8 to 30 s each on 16 vCPUs (AMD EPYC, Intel Xeon).", "melt, quench and vibrations of the glass with PET-MAD, 6 runs (99 atoms): 2,020 to 2,360 s each on 4 vCPUs (AMD EPYC).", "r²SCAN relaxation of the glass in our DFT code, 6 runs (99 atoms): 101 to 805 s each on 16 vCPUs (AMD EPYC, Intel Xeon).", "levels of the glass in our DFT code, once with HSE06 and twice with dielectric-dependent PBE0, 6 runs (99 atoms): 215 to 1,195 s each on 16 vCPUs (AMD EPYC, Intel Xeon).", "melt and quench of the film with PET-MAD, 16 runs (122 atoms): 1,054 to 2,323 s each on 4 vCPUs (AMD EPYC, Intel Xeon).", "relaxation of the sheet on the film with PET-MAD and D3, 16 runs (158 atoms): 390 to 633 s each on 4 vCPUs (AMD EPYC, Intel Xeon).", "r²SCAN+rVV10 relaxation of the stack in our DFT code, 16 runs (158 atoms): 59 to 191 s each on 16 vCPUs (AMD EPYC, Intel Xeon)."]}